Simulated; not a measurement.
{"formula": "SnSe0.625Te0.375", "space_group": "Pnma", "property": "random alloy", "of": {"alloy": "SnSe1-xTex", "x": 0.375}, "method": {"name": "r²SCAN+rVV10 on a special quasirandom cell of 80 atoms, at 0 K and without the entropy of mixing; the gap is HSE06's without spin–orbit coupling, self-consistent on one k-point, plus what a dense mesh adds in the end members, and with degenerate band edges averaged", "program": "Our DFT code, and icet 4.0 for the arrangement", "known_error": "In our tests on 27 semiconductors to which it gave under 1 eV, HSE06 missed the measured gap by 0.2 eV on average; in 15 alloys, mostly of tetrahedral semiconductors, its bowing was 0.2 eV off on average."}, "notes": ["A point with no name holds a band edge of an end member, and in the alloy may lie on a valley's slope.", "The distances are means over each shared site's 3 nearest atoms.", "The formation energy is relative to grey Sn, trigonal Se and trigonal Te.", "Coordinates of k are in the reciprocal axes of the conventional cell."], "structure": {"cell": {"a": 11.812, "b": 4.232, "c": 4.678}, "sites": [["Sn", "4c", 0.1185, 0.25, 0.1082], [{"Se": 0.625, "Te": 0.375}, "4c", 0.3546, 0.25, 0.0102]], "relaxed_in": "r²SCAN+rVV10", "starting_structure": "one between the relaxed SnSe and SnTe, both begun in the structure of SnSe, which is a calculated one from the Materials Project"}, "values": {"band_gap_eV": 0.98, "band_gap_with_spin_orbit_eV": 0.92, "gap_type": "indirect", "valence_top_at": "near k = (0, 0, 0.33)", "conduction_bottom_at": "Γ", "least_direct_gap_eV": 1.36, "gaps_to_the_conduction_edge_at_other_points_eV": {"near k = (0, 0.32, 0)": 1.0, "near k = (0, 0.3, 0.24)": 1.16, "near k = (0, 0.43, 0.1)": 1.29, "near k = (0, 0.22, 0)": 1.32, "near k = (0, 0, 0.37)": 1.33}, "bowing_at_this_x_eV": 0.09, "end_members_gaps_in_this_structure_eV": {"SnSe": 1.04, "SnTe": 0.47}, "mixing_energy_meV_per_atom": 11.3, "interaction_parameter_eV_per_shared_site": 0.097, "formation_energy_eV_per_atom": -0.389, "density_g_per_cm3": 6.13, "volume_Å3_per_atom": 29.24, "volume_above_vegards_law_percent": 0.8, "mean_nearest_neighbour_distances_Å": {"Sn–Se": 2.77, "Sn–Te": 2.96}}, "ground_state": {"method": "r²SCAN+rVV10", "program": "our DFT code", "energy_above_hull_meV_per_atom": 16}, "repeats": [{"of": "a random alloy's supercell", "report": ["VASP and our DFT code each calculated the alloy's cell and its end members' again in r²SCAN+rVV10, with the atoms held. The cell had fewer k-points than for its values, whose error the two codes share.", "VASP's mixing energy is 0.1 meV per atom lower, and its forces on the cell differ by up to 0.02 eV/Å.", "On those k-points the cell's gap is 0.83 eV in VASP, and 0.83 in our DFT code. HSE06 wasn't repeated."], "run_times": {"this_calculation": ["Our DFT code, r²SCAN+rVV10 single point with band energies (80 atoms, 1 k-point, bands at 2 k-points): 39 s on 16 vCPUs (AMD EPYC).", "Our DFT code, r²SCAN+rVV10 single point with band energies, 2 runs (8 atoms, bands at 2 k-points): 11 s (192 k-points) and 13 s (168 k-points) on 4 vCPUs (AMD EPYC)."]}}], "notes_on_the_results": {"notes": ["The gap with spin–orbit coupling is HSE06's, less the 0.06 eV that the coupling takes from r²SCAN+rVV10's gap in this cell.", "The bowing is of the gap from near k = (0, 0, 0.33) to Γ, which is 1.26 eV in SnSe and 0.57 in SnTe.", "Among measured and predicted phases the hull is of SnSe (Pnma) and SnTe (Fm-3m), and lies 5 meV per atom below the end members in this structure, from which the mixing energy is taken.", "The structure is the supercell's average, in SnSe's symmetry, and the atoms lie up to 0.21 Å from its sites. A learned potential took the relaxation's first steps, and DFT finished it."]}, "run_times": {"this_property": ["Our DFT code, r²SCAN+rVV10 single point, 2 runs (8 atoms): 6 s (32 k-points) and 21 s (40 k-points, spin-polarised) on 4 vCPUs (Intel Xeon).", "Our DFT code, r²SCAN+rVV10 relaxation (8 atoms, 40 k-points, 9 steps): 10 s on 4 vCPUs (AMD EPYC).", "Our DFT code, r²SCAN+rVV10 relaxation (8 atoms, 192 k-points, 8 steps): 10 s on 16 vCPUs (AMD EPYC).", "Our DFT code, r²SCAN+rVV10 single point with band energies, 2 runs: 4 s (8 atoms, 48 k-points, bands at 84 k-points) and 90 s (80 atoms, 1 k-point, bands at 10 k-points) on 16 vCPUs.", "Our DFT code, r²SCAN+rVV10 single point with band energies, 5 runs (8 atoms): from 7 s (48 k-points, bands at 6 k-points) to 28 s (48 k-points, bands at 37 k-points) on 4 vCPUs (Intel Xeon), summing to 62 s.", "Our DFT code, r²SCAN+rVV10+SOC single point with band energies, 2 runs: 5 s (8 atoms, 32 k-points, bands at 14 k-points) and 5.5 min (80 atoms, 1 k-point, bands at 2 k-points) on 16 vCPUs.", "Our DFT code, r²SCAN+rVV10+SOC single point with band energies, 2 runs (8 atoms, 10 k-points, bands at 8 k-points): 22 to 24 s each on 4 vCPUs (Intel Xeon).", "The learned potential PET-MAD, first guess at the structure, which DFT may not use (8 atoms): 16 s on 4 vCPUs (AMD EPYC).", "Our DFT code, r²SCAN+rVV10 single point, 5 runs (8 atoms): from 6 s (50 k-points, light settings) to 13 s (80 k-points) on 4 vCPUs (AMD EPYC), summing to 49 s.", "Our DFT code, r²SCAN+rVV10 relaxation, 3 runs: from 13 s (8 atoms, 72 k-points, 9 steps) to 2.1 min (80 atoms, 2×2×2 k-mesh, 6 steps) on 16 vCPUs (AMD EPYC), summing to 2.6 min.", "Our DFT code, r²SCAN+rVV10 single point with band energies (8 atoms, 100 k-points, bands at 121 k-points): 9 s on 16 vCPUs (AMD EPYC).", "Our DFT code, r²SCAN+rVV10 single point with band energies, 3 runs (8 atoms, 100 k-points): from 8 s to 11 s (both of those: bands at 10 k-points) on 4 vCPUs (AMD EPYC), summing to 28 s.", "The learned potential PET-MAD, relaxations of the shaken end members, with the choice of their supercell (80 atoms): 45 s on 4 vCPUs (AMD EPYC).", "Our DFT code, HSE06 single point with band energies, 4 runs (8 atoms, bands at 8 k-points): from 34 s to 91 s (both of those: 72 k-points) on 16 vCPUs (Intel Xeon), summing to 3.7 min.", "icet and the learned potential PET-MAD, search for a special quasirandom structure, and its relaxation to start DFT from (80 atoms): 47 s on 4 vCPUs (AMD EPYC).", "Our DFT code, HSE06 single point with unfolded bands (80 atoms, 1 k-point, bands at 6 k-points): 41 min on 32 vCPUs (AMD EPYC).", "Our DFT code, HSE06 single point with unfolded bands (80 atoms, 1 k-point, bands at 2 k-points): 13 min on 60 vCPUs (Intel Xeon).", "Together these used 39 vCPU-hours.", "Of these, the runs added for a random alloy's supercell (methods run: r²SCAN+rVV10, a learned potential, HSE06, r²SCAN+rVV10+SOC) used 39 vCPU-hours.", "A calculation may also rest on runs that weren't added for it.", "Its runs, timed or not, include those on its pure end members."]}}